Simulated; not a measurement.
{"guest": "W", "face": "IrSi(011)", "about": "W in place of Si, from the face inwards. That bears on whether it gathers at the face of a growing film of IrSi, or is buried in it. The face was cut from the crystal with a = 5.56, b = 3.29, c = 6.27 Å, with Si outermost.", "method": "Plane-wave PAW DFT in VASP 6.6.1, with its usual datasets at 450 eV. rev-vdW-DF2 made the structures, from the proposals of the learned potential PET-MAD. RPBE, BEEF-vdW and r²SCAN+rVV10 are single points on those, with all lengths scaled to each one's own lattice. The face is an ideal one, in a small cell with no other defect, and energies are electronic unless they say otherwise. The slab is Ir32Si32, 10.3 Å thick with its lowest 20 atoms held, in a cell of 0.79 nm² by 24.1 Å. Its k-mesh is 3×3 for structures and 4×4 shifted for energies, which are extrapolated from a Gaussian smearing of 0.2 eV, and have a dipole correction. The slab's runs have no spin, and each state was tested for a magnet from one start in rev-vdW-DF2. Against rev-vdW-DF2's, lengths are +0.6% in RPBE, +0.3% in BEEF-vdW, -0.5% in r²SCAN+rVV10. The guest is counted from solid W, and the atom that it replaces from solid Si, which needn't be in equilibrium with this compound.", "search": "One Si atom was replaced in each of 4 of its planes. At each site, PET-MAD relaxed 32 starts up to 1.5 Å off the site, and DFT the lowest one or two that stayed within 2.4 Å of it and left the other atoms on theirs. Any structure in which whole planes of the film had slid was set aside, even if lower, since these values are for the unfaulted film. The guest may be lower between the atoms, on top of the face, or where a neighbour has filled the site, none of which is sought here, and nor is any barrier.", "known_errors": ["Our check against measurements, mostly quoted ones, had only lone atoms in pure metals, with no halogen and only two on a lattice site. It added the interstitials' zero-point energies. For the deepest H's energy against the enthalpy of solution in the bulk, in 14 cases (H), rev-vdW-DF2 was off by a mean 0.11 eV (24% of their mean size), and by 21% in the changes between them, which met our mark. The first figure is 42% in RPBE, 52% in BEEF-vdW and 23% in r²SCAN+rVV10. For the face's state against the deepest, beside the enthalpy of segregation, in 15 cases (C, S, Si and H), rev-vdW-DF2 was off by a mean 0.29 eV (23% of their mean size), and by 56% in the changes between them, which missed our mark. The first figure is 25% in RPBE, 25% in BEEF-vdW and 30% in r²SCAN+rVV10. Those on a lattice site were off by 0.70 eV (50%) and 0.75 eV (79%), against measurements that we had marked beforehand as weak.", "In random samples, the differences between a case's states and tops moved by a mean 0.01 eV (1% of their mean size) and at most 0.10 eV, in 174 cases, with two more k-points each way in rev-vdW-DF2. Lone atoms' formation energies then moved by a mean 0.01 eV (1% of their mean size) and at most 0.14 eV, in 171 cases. The Bader charges' grid wasn't tested.", "Our DFT code, a second code with its own datasets, differed on the energies between states and tops by a mean 0.02 eV (1% of their mean size) and at most 0.14 eV, in 122 cases, and in r²SCAN+rVV10 by a mean 0.02 eV (1% of their mean size) and at most 0.15 eV, in 122 cases. It didn't repeat the formation energies.", "On lattice sites, a larger slab moved those differences in rev-vdW-DF2 by a mean 0.11 eV (13% of their mean size) and at most 0.53 eV, in 18 cases, and the formation energies by a mean 0.09 eV (5% of their mean size) and at most 0.59 eV, in 20 cases.", "Between the atoms, a larger slab moved those differences in rev-vdW-DF2 by a mean 0.08 eV (4% of their mean size) and at most 0.37 eV, in 9 cases, and the formation energies by a mean 0.05 eV (4% of their mean size) and at most 0.20 eV, in 9 cases.", "With three times the starts, on the same potential, 1 of 119 states and 1 of 15 tops were new or over 0.05 eV lower."], "sites": [{"site_under_the_outermost_atoms_Å": 0.0, "the_guest_lies": "in the site", "formation_energy_eV": {"rev-vdW-DF2": 2.97, "RPBE": 2.92, "BEEF-vdW": 2.97, "r²SCAN+rVV10": 3.21, "range": "0.29 eV, 10% of their mean size", "signs": "agree"}, "energy_over_that_at_4.5_Å_eV": {"rev-vdW-DF2": 0.86, "RPBE": 0.85, "BEEF-vdW": 0.69, "r²SCAN+rVV10": 0.91, "range": "0.22 eV, 27% of their mean size", "signs": "agree"}, "in_rev-vdW-DF2": {"move_off_the_site_Å": 0.41, "height_over_the_clean_face's_outermost_atoms_Å": 0.41, "nearest_neighbours_Å": {"Ir": [2.47, 2.47, 2.52, 2.59], "Si": [2.79]}, "bader_charge_e": 0.83, "largest_move_of_a_film_atom_Å": 0.11, "it_and_its_neighbours_Å": "W 0.00 0.00 0.41; Ir 1.05 -1.88 -0.80; Ir -2.18 0.50 -0.64; Ir -0.03 2.23 -0.77; Ir 2.31 0.58 -0.62; Si -1.24 -1.56 -1.56"}}, {"site_under_the_outermost_atoms_Å": 1.5, "the_guest_lies": "in the site", "formation_energy_eV": {"rev-vdW-DF2": 2.06, "RPBE": 2.04, "BEEF-vdW": 2.21, "r²SCAN+rVV10": 2.28, "range": "0.24 eV, 11% of their mean size", "signs": "agree"}, "energy_over_that_at_4.5_Å_eV": {"rev-vdW-DF2": -0.04, "RPBE": -0.03, "BEEF-vdW": -0.07, "r²SCAN+rVV10": -0.01, "range": "0.06 eV, of values near zero", "signs": "too near zero to tell"}, "in_rev-vdW-DF2": {"move_off_the_site_Å": 0.43, "height_over_the_clean_face's_outermost_atoms_Å": -1.58, "nearest_neighbours_Å": {"Ir": [2.46, 2.46, 2.51, 2.58, 2.58, 2.68], "Si": [2.73, 2.98]}, "bader_charge_e": 1.15, "largest_move_of_a_film_atom_Å": 0.49, "it_and_its_neighbours_Å": "W 0.00 0.00 -1.58; Ir 0.93 -1.98 -0.47; Ir -2.16 0.58 -0.55; Ir -0.60 -0.77 -3.89; Ir 2.21 0.57 -0.39; Ir -0.02 2.43 -0.71; Ir 0.74 1.71 -3.51; Si -1.32 -1.54 0.25; Si -2.75 -0.38 -2.64"}}, {"site_under_the_outermost_atoms_Å": 2.7, "the_guest_lies": "in the site", "formation_energy_eV": {"rev-vdW-DF2": 1.92, "RPBE": 1.86, "BEEF-vdW": 2.02, "r²SCAN+rVV10": 2.09, "range": "0.23 eV, 12% of their mean size", "signs": "agree"}, "energy_over_that_at_4.5_Å_eV": {"rev-vdW-DF2": -0.18, "RPBE": -0.2, "BEEF-vdW": -0.26, "r²SCAN+rVV10": -0.21, "range": "0.08 eV, 38% of their mean size", "signs": "agree"}, "in_rev-vdW-DF2": {"move_off_the_site_Å": 0.26, "height_over_the_clean_face's_outermost_atoms_Å": -2.41, "nearest_neighbours_Å": {"Ir": [2.42, 2.48, 2.51, 2.6, 2.6, 2.66], "Si": [2.9]}, "bader_charge_e": 1.24, "largest_move_of_a_film_atom_Å": 0.47, "it_and_its_neighbours_Å": "W 0.00 0.00 -2.41; Ir 0.57 0.89 -0.23; Ir -0.95 1.99 -3.55; Ir 2.18 -0.50 -3.54; Ir 0.15 -2.40 -3.39; Ir -0.73 -1.65 -0.53; Ir -2.23 -0.53 -3.76; Si 1.30 1.52 -4.51"}}, {"site_under_the_outermost_atoms_Å": 4.5, "the_guest_lies": "in the site", "formation_energy_eV": {"rev-vdW-DF2": 2.1, "RPBE": 2.06, "BEEF-vdW": 2.28, "r²SCAN+rVV10": 2.29, "range": "0.23 eV, 11% of their mean size", "signs": "agree"}, "in_rev-vdW-DF2": {"move_off_the_site_Å": 0.52, "height_over_the_clean_face's_outermost_atoms_Å": -4.49, "nearest_neighbours_Å": {"Ir": [2.44, 2.47, 2.47, 2.6, 2.65, 2.67], "Si": [2.88, 2.98]}, "bader_charge_e": 1.18, "largest_move_of_a_film_atom_Å": 0.58, "it_and_its_neighbours_Å": "W 0.00 0.00 -4.49; Ir -0.58 -0.77 -6.73; Ir -2.15 0.51 -3.39; Ir 0.99 -1.97 -3.38; Ir -0.12 2.42 -3.57; Ir 2.26 0.55 -3.22; Ir 0.74 1.73 -6.39; Si -1.31 -1.53 -2.43; Si -2.76 -0.36 -5.53"}}], "doubts": ["Some of these results are doubtful; see the notes after them."], "notes_on_the_results": {"doubts": ["The state at 1.5 Å has a whole plane of the film shifted sideways by 0.3 Å, so its energy may depend on the slab's size.", "The state at 2.7 Å has a whole plane of the film shifted sideways by 0.3 Å, so its energy may depend on the slab's size.", "The state at 4.5 Å has a whole plane of the film shifted sideways by 0.4 Å, so its energy may depend on the slab's size."]}, "run_times": ["rev-vdW-DF2 single points on a crystal at several volumes in VASP, 3 runs (1 to 8 atoms): 395 to 931 s each on 16 vCPUs (AMD EPYC).", "RPBE single points on a crystal at several volumes in VASP, 3 runs (1 to 8 atoms): 21 to 225 s each on 16 vCPUs (AMD EPYC).", "BEEF-vdW single points on a crystal at several volumes in VASP, 3 runs (1 to 8 atoms): 228 to 875 s each on 16 vCPUs (AMD EPYC, Intel Xeon).", "r²SCAN+rVV10 single points on a crystal at several volumes in VASP, 3 runs (1 to 8 atoms): 94 to 589 s each on 16 vCPUs (AMD EPYC).", "a search with the learned potential PET-MAD, 5 runs (64 atoms): 43 to 80 s each on 16 vCPUs (AMD EPYC).", "rev-vdW-DF2 relaxation of a slab in VASP, with the learned potential PET-MAD choosing the steps, 7 runs (64 atoms): 744 to 1,583 s each on 16 vCPUs (AMD EPYC, Intel Xeon).", "rev-vdW-DF2 single point on a slab in VASP, with Bader's charges by critic2, 5 runs (64 atoms): 469 to 665 s each on 16 vCPUs (AMD EPYC, Intel Xeon).", "RPBE, BEEF-vdW and r²SCAN+rVV10 single points on a slab in VASP, 5 runs (64 atoms): 1,729 to 3,125 s each on 16 vCPUs (AMD EPYC).", "rev-vdW-DF2 test for spin in VASP, 5 runs (64 atoms): 739 to 1,704 s each on 16 vCPUs (AMD EPYC)."]}